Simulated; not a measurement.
{"film": "amorphous Ga–Zn oxide (Ga:Zn = 5:1)", "defect": "one added H", "method": "Plane-wave PAW DFT in VASP 6.6.1, with the potentials In_d, Ga_d_GW, Zn, O and H, at 450 eV, in a periodic amorphous cell of about 72 metal atoms, made self-consistent at the one k-point (¼, ¼, ¼). Each run begins with a rough one in PBEsol, which in a charged cell gives a BRMIX warning, as it starts from neutral atoms. Every run is a single point at a structure that r²SCAN relaxed in our DFT code, in a cell that a learned potential had quenched. A defect's structure is a minimum from a search about one site. It needn't be the lowest there, nor its charge the stable one. The cell has one defect for about 100 O, and a uniform background cancels any charge. Its O are matched to the perfect film's by the least movement, which also names any vacant site, and a distance from the defect is from the nearest of that site and its H. r²SCAN and LAK are meta-GGAs, and HSE06 is a screened hybrid. A quadrupole coupling, as NMR sees it, is C_Q = eQV_zz/h, where V_zz is the largest principal value in size of the electric field gradient at the nucleus, with the atoms at rest and no spin. η is that tensor's asymmetry, from 0 to 1, and near 1 the sign of C_Q means little. Q is 2.85783 for ²H, −25.58 for ¹⁷O, 772 for ¹¹⁵In, 107 for ⁷¹Ga and 122 for ⁶⁷Zn, in mb (Pyykkö, Mol. Phys. 116, 1328, 2018), the last good to 8%. The cores are frozen, so their polarisation is left out. The atoms described are any H, any hydroxyl's O, the nearest metal to any H on metal and, where electrons are trapped, the nearby metal or pair of metals whose spheres gain most s electrons in r²SCAN. Beside an H, those must also match the metals that hold the electrons in our DFT code. If that leaves no O or no metal, the most changed one is added, which is that within 4 Å whose 1s level the defect moves most, up or down. In, Ga and Zn count as bonded to O within 2.65, 2.35 and 2.5 Å, and to H within 2.45, 2.2 and 2.25, and H to O within 1.3.", "film's_making": "The film is modelled by 8 cubic, periodic and stoichiometric cells of 174 atoms, with no surface and no hydrogen of their own. A learned potential cooled each from a melt, at 10 K/ps from 1,900 to 700 K, at no pressure. r²SCAN relaxed the cells to zero pressure, though a cube keeps a shear stress of about 1 GPa, and aged them: it put a vacancy (neutral, and +2) or a proton at each O, or a hydride beside each metal atom, relaxed, undid that and relaxed again, and kept any form that was over 0.04 eV lower with no O–O or metal–metal bond. A wider search can still find lower ones. A sputtered or ALD film isn't made so, and its structure may differ.", "known_errors": "Against PySCF's r²SCAN with all electrons in 11 small molecules, the gradients at In, Ga and Zn were on average 10 to 12% too small with the usual potentials, and 2 to 4% with semicore ones, which free the next s and p shells. With either they were about 4% too small at O, and 3% too large at H. In four cells of amorphous InGaZnO₄, semicore potentials raised In's by 10%, Ga's by 9% and Zn's by 4%. No value here is corrected for that. In five defects' cells with the usual potentials, a cutoff of 600 eV or four k-points moved an element's in r²SCAN by under 1% on average. No larger cell was tried, and no second code has repeated a film.", "lab_check": "Against seven measured couplings of Zn, Ga and O in crystalline oxides and hydroxides, r²SCAN's median miss was 20%, which misses our bar of 15%, LAK's 20% and HSE06's 18%. r²SCAN's were 20 to 26% too small at three Ga, 43% at the one Zn, and up to 17% too large at three O. With semicore potentials, which we tried afterwards, its median miss was 18%. We found none at In or H, or in a film.", "series": "Quadrupole couplings: added H atoms in amorphous Ga–Zn oxide (Ga:Zn = 5:1)", "cell": {"name": "cell 5, site 85", "atoms_with_no_defect": "Ga60 Zn12 O102", "side_Å": 12.83, "film's_density_g/cm³": 5.2}, "charge": "−1", "hydrogen_is": "a hydroxyl", "atoms_within_4_Å_of_the_defect_or_described_below,_by_their_numbers_in_this_cell,_xyz_in_Å": "H 174: 0.00 0.00 0.00; O 169: -0.94 -0.19 -0.11; O 135: 0.74 0.94 -1.93; Ga 8: -1.18 -1.46 -1.56; O 118: 2.15 1.29 0.60; Ga 24: -2.16 1.47 0.32; Zn 60: 1.02 2.48 -0.49; O 87: -0.88 -1.47 2.47; O 122: -0.61 -2.94 -0.33; O 85: -1.29 2.48 -1.17; Ga 29: -0.93 1.27 -2.59; O 105: 2.71 -1.00 -1.18; Ga 9: 1.66 -0.53 -2.69; Zn 65: 2.44 -2.05 0.42; O 101: 0.12 -1.54 -2.92; O 164: -2.19 -0.10 -2.54; Ga 0: -1.42 -2.84 1.31; O 83: -3.52 0.23 -0.27; Ga 14: 0.89 -1.54 3.09; O 124: 1.45 -2.80 1.84; Zn 62: 3.53 0.75 -0.67; Ga 34: -1.39 2.03 2.74; O 80: 1.75 0.01 3.32; Ga 31: 2.66 1.29 2.34", "about_this_form": ["Its H is bonded as at charge +1, and metals nearby trap the two further electrons. Except in Ga-rich films with no In, such forms nearly always lie over their site's form at +1 in HSE06, even with the Fermi level at the conduction edge.", "The film doesn't go back once this defect is undone, so its changes include a lasting rearrangement."], "nuclei": [{"nucleus": "²H of atom 174", "is": "a hydroxyl's H", "neighbours_(and_how_many_O_each_metal_has)": "nearest O at 0.968 and 2.27 Å; its O has Ga at 1.93 Å (5 O), Ga at 2.11 Å (4 O)", "C_Q_MHz": {"r²SCAN": 0.291, "LAK": 0.292, "HSE06": 0.293}, "η": {"r²SCAN": 0.09, "LAK": 0.09, "HSE06": 0.09}}, {"nucleus": "¹⁷O of atom 169", "is": "a hydroxyl's O", "neighbours_(and_how_many_O_each_metal_has)": "Ga at 1.93 Å (5 O), Ga at 2.11 Å (4 O); H at 0.968 Å", "from_the_defect_Å": 0.97, "in_the_perfect_film": "Ga at 1.82 Å (4 O), Ga at 1.83 Å (4 O), Zn at 2.28 Å (6 O)", "moved_from_there_Å": 2.27, "in_the_perfect_film_in_r²SCAN": {"C_Q_MHz": 4.94, "η": 0.61}, "C_Q_MHz": {"r²SCAN": 7.69, "LAK": 7.6, "HSE06": 7.7}, "η": {"r²SCAN": 0.74, "LAK": 0.83, "HSE06": 0.73}}, {"nucleus": "⁷¹Ga of atom 34", "is": "a metal with a share of the trapped electrons", "neighbours": "O at 1.86, 1.90 and 1.91 Å; nearest metal Ga at 2.61 Å", "from_the_defect_Å": 3.68, "in_the_perfect_film": "O at 1.81, 1.83, 1.84 and 1.86 Å; nearest metal Ga at 3.11 Å", "moved_from_there_Å": 0.28, "s_electrons_gained_in_r²SCAN": 0.11, "in_the_perfect_film_in_r²SCAN": {"C_Q_MHz": -10.9, "η": 0.8}, "C_Q_MHz": {"r²SCAN": -24.1, "LAK": -25.5, "HSE06": -25.1}, "η": {"r²SCAN": 0.38, "LAK": 0.35, "HSE06": 0.36}}], "other_atoms_within_4_Å": {"columns": "the atom (and its neighbours), its distance from the defect in Å, C_Q in MHz in the perfect film in r²SCAN, the same here in r²SCAN, LAK and HSE06, and η here in r²SCAN", "rows": ["O 135 (Ga2Zn) 2.27 3.08 5.59 5.35 5.70 0.60", "Ga 8 (5 O, was 4 O) 2.44 20.7 10.2 10.1 10.3 0.31", "O 118 (GaZn2) 2.58 5.31 4.71 4.35 4.88 0.76", "Ga 24 (4 O) 2.64 18.1 -11.5 -13.0 -12.3 0.98", "Zn 60 (5 O, was 6 O) 2.72 12.8 19.6 20.3 20.1 0.24", "O 87 (Ga3) 3.01 4.85 5.04 4.78 5.17 0.11", "O 122 (Ga3) 3.02 4.91 3.48 3.30 3.55 0.79", "O 85 (Ga3Zn) 3.03 3.02 -3.46 -3.35 -3.56 0.77", "Ga 29 (4 O) 3.03 -30.8 -22.4 -22.5 -23.5 0.46", "O 105 (Ga2Zn2) 3.12 -3.33 -3.29 -3.13 -3.38 0.80", "Ga 9 (5 O) 3.20 -8.0 6.1 6.2 6.4 0.85", "Zn 65 (4 O) 3.21 -24.7 -23.0 -23.1 -24.4 0.44", "O 101 (Ga2Zn) 3.30 5.00 5.37 5.04 5.52 0.22", "O 164 (Ga3) 3.36 5.26 5.07 4.79 5.20 0.56", "Ga 0 (4 O) 3.44 -17.1 -18.3 -18.2 -18.9 0.42", "O 83 (Ga3) 3.53 6.61 7.09 6.81 7.20 0.15", "Ga 14 (4 O) 3.57 -17.4 -17.7 -17.8 -18.4 0.86", "O 124 (Ga2Zn) 3.65 5.20 5.43 5.14 5.56 0.77", "Zn 62 (4 O) 3.67 -13.0 12.2 12.4 12.4 0.87", "O 80 (Ga3) 3.76 5.05 -5.22 -4.89 -5.44 0.87", "Ga 31 (4 O) 3.77 26.1 24.8 24.7 25.6 0.37"]}, "run_times": ["r²SCAN ground state, with core levels and field gradients, in VASP, 2 runs (174 to 175 atoms): 496 to 584 s each on 16 vCPUs (Intel Xeon).", "LAK ground state, with core levels and field gradients, in VASP (175 atoms): 531 s on 16 vCPUs (Intel Xeon).", "HSE06 ground state, with core levels and field gradients, in VASP (175 atoms): 3,344 s on 16 vCPUs (Intel Xeon)."]}